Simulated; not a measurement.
{"conductor": "OsAl (CsCl type)", "fault": "a fault with a vector of about [0.65 -0.62 0.57], which began as the antiphase boundary on (2 3 1), with the vector 1/2[1 -1 1]", "series": ["Planar faults in OsAl (CsCl type)", "The antiphase boundary on (2 3 1), with the vector 1/2[1 -1 1], in CsCl type conductors"], "method_of_the_energies": "Plane-wave PAW DFT in our DFT code, at 0 K, without vibrations or spin–orbit coupling. The periodic cell has 92 atoms, and two faults about 19 Å apart, which an inversion makes alike. r²SCAN relaxed its atoms (to 0.015 eV/Å, on a coarser mesh, and without the program's test for saddles) and its third vector. The energies are single points on a mesh of 364 k-points in the whole zone, in 2 layers along the normal, with a Gaussian smearing of 0.15 eV extrapolated to none, and with the search for lower electronic states on. Those in PBEsol and RPBE are on r²SCAN's structures, scaled evenly to each method's own bulk volume. The plane waves fade out smoothly around 540 eV in r²SCAN, 450 eV in PBEsol and 450 eV in RPBE. The fault's energy is the excess over the perfect crystal, on the same k-points in the plane, so that much of their error cancels.", "method_of_the_resistance": "Landauer transmission at zero bias between two semi-infinite perfect crystals, from plane-wave PAW DFT in our DFT code, in r²SCAN, PBEsol, LAK (the meta-GGA of Lebeda, Aschebrock and Kümmel) and PBEsol+SOC (with spin–orbit coupling), all on one structure. The junction's potential comes from a slab of 124 atoms, with about 15 Å or more of each crystal, k-points that span 38 Å or more, a Gaussian smearing of 0.1 eV and no search for lower electronic states. The program then solved that slab again with Fermi–Dirac occupations at 300 K, on k-points that it chose for an error of 2% in the resistance (216 inequivalent ones in r²SCAN, where the table of runs counts the first run's). Each crystal's potential comes from a bulk run of its own. The plane waves fade out smoothly around 540 eV in r²SCAN, 330 eV in PBEsol, 570 eV in LAK and 330 eV in PBEsol+SOC. The conductance per area, G, is averaged over the electrons' energies at 300 K, with the atoms at rest, and is summed over 251 inequivalent k-points in r²SCAN, which the program refined. With G₁ and G₂ the perfect crystals' ballistic conductances, the specific resistance is 1/G − (1/G₁ + 1/G₂)/2, a formula that takes the arriving electrons' directions to be randomised. 1 fΩ m² is 10⁻¹⁵ Ω m². The junction is one fault of the periodic cell, cut midway to the next on each side, and not relaxed again.", "structure_found_by": "The crystal above a plane was moved by the vector. r²SCAN relaxed that from a shaken start, in its smallest repeat. So it's the sharp fault, with no search for a wider or rebuilt one.", "tests": "For four faults in Cu, Ru and NiAl, a cell about 1.5 times as long, on finer meshes, changed the energy by under 1% and the resistance by under 3%. On 15 ordered grain boundaries in 11 conductors, 25 Å of each crystal in the slab changed the resistance by at most 0.5%. As a second code, SIESTA with TBtrans repeated 21 of our smaller general boundaries and faults in PBEsol, on the same structures and by the same formula. Of those, 9 had guests, and all were drawn at random. Our DFT code's whole resistance differed from SIESTA's by a median 0.9%, and by at most 19%.", "lab_check": "We found no usable measurement of the resistance of a boundary or fault in such a compound. On elemental metals' clean boundaries this method missed its lab check, as in earlier studies, since real polycrystals resisted up to several times as much. These energies haven't been compared with measurements.", "geometry": {"r²SCAN_lattice_constants_A": [2.998, 2.998, 2.998], "further_slide_as_it_relaxed_A": 0.6}, "doubts": ["Some of these results are doubtful; see the notes after them."], "energy_J_m2": {"r²SCAN": 0.501, "PBEsol": 0.493, "RPBE": 0.428}, "resistance": {"r²SCAN": {"specific_resistance_fOhm_m2": 1.38, "conductance_per_fOhm_m2": 0.4739, "perfect_crystal's_ballistic_conductance_per_fOhm_m2": 1.36, "percent_of_channels_reflected": 65.2, "program's_estimate_of_the_k_sum's_error_in_the_conductance_percent": 1.5}, "PBEsol": {"specific_resistance_fOhm_m2": 1.3, "conductance_per_fOhm_m2": 0.4945, "perfect_crystal's_ballistic_conductance_per_fOhm_m2": 1.38, "percent_of_channels_reflected": 64.2, "program's_estimate_of_the_k_sum's_error_in_the_conductance_percent": 1.4}, "LAK": {"specific_resistance_fOhm_m2": 1.44, "conductance_per_fOhm_m2": 0.4589, "perfect_crystal's_ballistic_conductance_per_fOhm_m2": 1.34, "percent_of_channels_reflected": 65.9, "program's_estimate_of_the_k_sum's_error_in_the_conductance_percent": 1.4}, "PBEsol+SOC": {"specific_resistance_fOhm_m2": 1.39, "conductance_per_fOhm_m2": 0.4564, "perfect_crystal's_ballistic_conductance_per_fOhm_m2": 1.25, "percent_of_channels_reflected": 63.4, "program's_estimate_of_the_k_sum's_error_in_the_conductance_percent": 1.6}}, "its_range_across_methods_as_percent_of_their_mean": 10.0, "resistivity_that_one_such_fault_across_a_line_every_10_nm_would_add_uOhm_cm": {"r²SCAN": 13.8, "PBEsol": 13.0, "LAK": 14.4, "PBEsol+SOC": 13.9}, "copper_by_the_same_methods": {"of": "the mean of six asymmetric high-angle grain boundaries", "specific_resistance_fOhm_m2": {"r²SCAN": 0.185, "PBEsol": 0.184, "LAK": 0.19}, "this_one's_over_that": {"r²SCAN": 7.5, "PBEsol": 7.1, "LAK": 7.6}}, "the_fault": {"about": "In r²SCAN, against the perfect crystal with as many atoms. An atom is disturbed if its dozen or so nearest neighbours lie, as a root mean square, over 0.26 Å from their places on either side, where one of the wrong element counts as missing.", "repeat's_area_A2": 33.6, "excess_volume_A3_per_A2": 0.1, "disturbed_atoms_per_nm2": 35.7, "thickness_of_their_layer_A": 4.2, "change_in_pairs_within_2.8_A_per_nm2": {"Al–Al": 8.9, "Al–Os": -29.7, "Os–Os": 17.8}, "shortest_distances_A": {"Al–Al": {"here": 2.55, "in_the_bulk": 3.0}, "Al–Os": {"here": 2.5, "in_the_bulk": 2.6}, "Os–Os": {"here": 2.47, "in_the_bulk": 3.0}}, "roomiest_hole's_distance_to_its_atoms_A": {"here": 1.81, "in_the_bulk": 1.68}}, "structure": {"repeat_in_the_plane_A": [[5.192, 0.0, 0.0], [-1.7307, 6.4755, 0.0]], "lower_crystal": {"fills_the_heights_below_A": -0.401, "vectors_A": [[5.192, 0.0, 0.0], [-1.7307, 6.4755, 0.0], [-1.7307, 2.3127, 0.8011]], "atoms_A": [["Al", 3.461, -0.463, -2.403], ["Os", 2.596, 0.0, 0.0]]}, "atoms_between_A": [["Os", 2.596, 0.0, 0.0], ["Al", 0.0, 0.0, 0.0], ["Os", 0.86, 2.314, 0.801], ["Al", 3.458, 2.31, 0.805], ["Al", 1.733, 4.624, 1.596], ["Os", -0.866, 4.626, 1.598], ["Al", 1.732, 0.463, 2.402], ["Os", 4.325, 0.462, 2.408], ["Os", 2.595, 2.775, 3.205], ["Al", -0.002, 2.78, 3.205], ["Os", 0.883, 5.086, 3.988], ["Al", 3.474, 5.085, 4.012], ["Os", 0.86, 0.929, 4.794], ["Al", 3.442, 0.934, 4.831], ["Os", -0.854, 3.234, 5.611], ["Al", 1.738, 3.228, 5.615], ["Al", 0.017, 5.557, 6.344], ["Os", 2.605, 5.559, 6.421], ["Al", -0.076, 1.388, 7.157], ["Os", 2.527, 1.385, 7.385], ["Al", 3.39, 3.693, 7.915], ["Os", 0.811, 3.692, 8.119], ["Al", 1.78, 5.92, 8.75], ["Os", -0.818, 5.942, 8.803], ["Os", 1.106, 1.753, 9.718], ["Al", 3.7, 1.774, 9.771], ["Os", -0.524, 4.002, 10.402], ["Al", 2.09, 4.001, 10.606], ["Os", 2.952, 6.31, 11.136], ["Al", 0.364, 6.306, 11.364], ["Os", 2.875, 2.135, 12.1], ["Al", 0.271, 2.137, 12.177], ["Al", 3.742, 4.466, 12.906], ["Os", 1.142, 4.46, 12.91], ["Al", 3.768, 0.285, 13.69], ["Os", 1.159, 0.29, 13.727], ["Al", 2.006, 2.61, 14.509], ["Os", -0.596, 2.608, 14.533], ["Al", 0.29, 4.915, 15.316], ["Os", 2.885, 4.919, 15.316], ["Os", 2.886, 0.757, 16.113], ["Al", 0.286, 0.756, 16.119], ["Os", 1.154, 3.069, 16.924], ["Al", 3.747, 3.071, 16.926], ["Al", 2.022, 5.384, 17.717], ["Os", -0.573, 5.381, 17.72], ["Os", 4.615, 1.219, 18.521], ["Al", 2.019, 1.219, 18.521]], "upper_crystal": {"fills_the_heights_above_A": 18.922, "vectors_A": [[5.192, 0.0, 0.0], [-1.7307, 6.4755, 0.0], [-1.7307, 2.3127, 0.8011]], "atoms_A": [["Al", 0.288, 0.756, 16.118], ["Os", -0.577, 1.219, 18.521]]}}, "notes_on_the_results": {"doubts": ["Its two sides slid by a further 0.6 Å, so its vector is now about [0.65 -0.62 0.57] in the conventional cell's three vectors, and its values aren't those of the ideal antiphase boundary."]}, "run_times": ["r²SCAN relaxation of the bulk, in our DFT code (2 atoms): 8 s on one H100.", "r²SCAN relaxation of the faulted cell, in our DFT code (92 atoms): 320 s on 16 vCPUs (Intel Xeon).", "r²SCAN single points of the grains' perfect crystals, in our DFT code, 2 runs (2 atoms): 21 to 225 s each on 16 vCPUs (AMD EPYC 9755, Intel Xeon 6975P-C).", "r²SCAN single point of the bicrystal, in our DFT code (92 atoms): 1,151 s on 32 vCPUs (AMD EPYC).", "PBEsol relaxation of the bulk, in our DFT code (2 atoms): 8 s on 16 vCPUs (Intel Xeon).", "PBEsol single point of the bicrystal, in our DFT code (92 atoms): 34 s on one H100.", "PBEsol single points of the grains' perfect crystals, in our DFT code (2 atoms): 69 s on 16 vCPUs (Intel Xeon 6975P-C).", "RPBE relaxation of the bulk, in our DFT code (2 atoms): 9 s on 16 vCPUs (Intel Xeon).", "RPBE single point of the bicrystal, in our DFT code (92 atoms): 34 s on one H100.", "RPBE single points of the grains' perfect crystals, in our DFT code (2 atoms): 72 s on 16 vCPUs (Intel Xeon).", "r²SCAN transmission in our DFT code (124 atoms): 7,622 s on 32 vCPUs (AMD EPYC).", "PBEsol transmission in our DFT code (124 atoms): 3,861 s on 32 vCPUs (AMD EPYC).", "LAK transmission in our DFT code (124 atoms): 10,870 s on 32 vCPUs (AMD EPYC).", "PBEsol+SOC transmission in our DFT code (124 atoms): 2,647 s on one H100."]}